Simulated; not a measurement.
{"formula": "Cu5O4(PO4)2", "space_group": "P-1", "property": "band gap", "method": {"name": "HSE06, without phonons or spin–orbit coupling", "program": "dft", "known_error": "In our tests on nine magnetic oxides of copper, HSE06's gap was always wider than the measured one, by 1.4 eV on average."}, "notes": ["Whether the gap is direct is judged in the zone of the magnetic cell, which is twice as large as the crystal's primitive cell and folds its bands.", "HSE06 can hold up moments and open a false gap in a compound of more than divalent copper that is really a metal.", "The remaining notes are on the crystal's structure and ground state.", "r²SCAN can choose the wrong magnetic order, or give one to a crystal that really has none."], "values": {"band_gap_eV": 1.71, "gap_type": "indirect", "least_direct_gap_eV": 1.74}, "structure": {"cell": {"a": 4.507, "b": 5.835, "c": 8.142, "alpha": 75.48, "beta": 85.38, "gamma": 85.49}, "sites": [["Cu", "1a", 0, 0, 0], ["Cu", "1b", 0, 0, 0.5], ["Cu", "1c", 0, 0.5, 0], ["Cu", "2i", 0.0575, 0.5439, 0.3287], ["P", "2i", 0.4948, 0.1676, 0.2329], ["O", "2i", 0.1193, 0.2843, 0.8652], ["O", "2i", 0.1569, 0.3173, 0.5198], ["O", "2i", 0.3007, 0.41, 0.1778], ["O", "2i", 0.2761, 0.9737, 0.3005], ["O", "2i", 0.289, 0.7978, 0.6429], ["O", "2i", 0.3436, 0.8475, 0.9374]], "relaxed_in": "r²SCAN", "starting_structure": "a calculated one from the Alexandria database"}, "ground_state": {"method": "r²SCAN", "program": "dft", "energy_above_hull_meV_per_atom": 92, "band_gap_eV": 0.45, "magnetic_order": "antiferromagnetic"}, "run_times": {"this_property": ["HSE06 single point with band energies (38 atoms, 24 k-points, bands at 8 k-points, spin-polarised): 18 min on 32 vCPUs (Intel Xeon)."]}}